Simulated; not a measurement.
{"formula": "Zr2AgSn", "space_group": "P4/mmm", "property": "relaxed structure and formation energy", "method": {"name": "r²SCAN", "program": "dft", "known_error": "On alloys and other crystals with few anions or none in our tests, it missed measured formation enthalpies by 0.05 eV per atom and volumes by 1.5% on average. Its competing phases and elements may have used any of our builds. Put on one zero, their energies agreed within 0.13 meV per atom in nine of ten, but about one magnetic run in fifty ended in another state."}, "notes": ["A learned potential took the relaxation's first steps, and DFT finished it. No distortion of lower symmetry was looked for, except any that an order of spins or orbitals brings, so the crystal may be unstable against one.", "The values with spin–orbit coupling rest on a further run, with no atom moved. All the others leave it out.", "The hull is built from a list of measured and predicted phases of these elements, in the same method. Most of those were relaxed by a learned potential and then loosely by DFT, which in a few left the potential's cell as it was.", "In our tests the cohesive energies of 22 transition metals missed by 0.4 eV per atom on average, and a compound carries its elements' errors in proportion.", "The states at the Fermi level are averaged over about 0.1 eV.", "The formation energy is relative to ω-Zr (lower in r²SCAN than its usual form), fcc Ag and grey Sn.", "Our list of phases has no other structure of this formula, so none was compared.", "r²SCAN puts grey tin, the reference for Sn, about 0.1 eV per atom too far below white tin, the metal (against the real difference in Mehl et al., arXiv:2010.07168). So a metal's formation energy can be about 0.1 eV too high for each Sn atom, as our fit to measured intermetallics also finds, with a wide scatter. That changes its energy above the hull only where elemental Sn is a competing phase."], "caution": "Some of these results are doubtful; see the notes after them.", "structure": {"cell": {"a": 4.432, "c": 4.269}, "sites": [["Zr", "2e", 0, 0.5, 0.5], ["Ag", "1a", 0, 0, 0], ["Sn", "1c", 0.5, 0.5, 0]], "relaxed_in": "r²SCAN", "before_relaxation": {"source": "a calculated one from the Alexandria database", "space_group": "P4/mmm", "cell": {"a": 4.43, "c": 4.313}, "sites": [["Zr", "2e", 0, 0.5, 0.5], ["Ag", "1a", 0, 0, 0], ["Sn", "1c", 0.5, 0.5, 0]]}}, "values": {"formation_energy_eV_per_atom": -0.317, "energy_above_hull_meV_per_atom": 126, "cohesive_energy_eV_per_atom": 4.69, "band_gap_eV": 0.0, "states_at_fermi_level_per_eV_per_atom": 0.85, "unenhanced_sommerfeld_coefficient_mJ_per_K2_per_mol_of_atoms": 2.01, "density_g_per_cm3": 8.1, "volume_Å3_per_atom": 20.96, "magnetic_order": "none", "list_of_orders": [{"order": "parallel spins", "energy_meV_per_magnetic_atom": -0.6}, {"order": "no moments", "energy_meV_per_magnetic_atom": 0}], "formation_energy_with_spin_orbit_eV_per_atom": -0.318, "band_gap_with_spin_orbit_eV": 0.0, "states_at_fermi_level_with_spin_orbit_per_eV_per_atom": 0.86, "dimensions_of_bonding": 3, "is_polar": false, "nearest_neighbours_Å": {"Zr–Ag": 3.08, "Zr–Sn": 3.08}, "neighbours": {"Zr": "4 Ag at 3.08 Å, 4 Sn at 3.08 Å and 4 Zr at 3.13 Å [cuboctahedron]", "Ag": "8 Zr at 3.08 Å and 4 Sn at 3.13 Å [cuboctahedron]", "Sn": "8 Zr at 3.08 Å and 4 Ag at 3.13 Å [cuboctahedron]"}, "lowest_mixture_of_other_formulas": [{"formula": "Zr5Sn3", "space_group": "P6_3/mcm", "share_of_atoms": 0.667, "formation_energy_eV_per_atom": -0.633, "structure_is_from": "the Materials Project"}, {"formula": "ZrAg", "space_group": "P4/nmm", "share_of_atoms": 0.167, "formation_energy_eV_per_atom": -0.123, "structure_is_from": "the Materials Project"}, {"formula": "Ag", "share_of_atoms": 0.167}], "energy_above_that_mixture_meV_per_atom": 126}, "notes_on_the_results": {"notes": ["This is the lowest state found from eight collinear starts. The list's distances and energies, per Zr, are from rougher runs with fewer k-points, on the structure relaxed from parallel spins. The differences below zero are too small for those runs to tell, and the lowest had no final run."]}, "run_times": {"relaxation_and_ground_state": ["The learned potential PET-MAD, first guess at the structure, which DFT may not use (4 atoms): 10 s on 4 vCPUs (Intel Xeon).", "r²SCAN single point, 12 runs: from 5 s (4 atoms, 392 k-points, light settings) to 19 s (8 atoms, 192 k-points, spin-polarised, light settings) on 4 vCPUs (AMD EPYC), summing to 1.8 min.", "r²SCAN relaxation (4 atoms, 432 k-points, 5 steps): 10 s on 4 vCPUs (AMD EPYC).", "r²SCAN relaxation (4 atoms, 2,420 k-points, 5 steps): 10 s on 16 vCPUs (Intel Xeon).", "r²SCAN single point with band energies (4 atoms, 588 k-points, bands at 249 k-points): 10 s on 4 vCPUs (AMD EPYC).", "r²SCAN single point with density of states (4 atoms, 2,000 k-points): 16 s on 4 vCPUs (AMD EPYC).", "r²SCAN+SOC single point with density of states (4 atoms, 2,000 k-points): 20 s on 16 vCPUs (AMD EPYC).", "Together these used 18 vCPU-minutes."]}}